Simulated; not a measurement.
{"formula": "HgCr2Se4", "space_group": "Fd-3m", "property": "relaxed structure and ground state", "method": {"name": "LAK", "program": "VASP 6.6.1", "in_general": "The crystal is relaxed with density functional theory in VASP, a plane-wave PAW code, using LAK, a meta-GGA functional, with spin. DFT starts from a learned potential's guess (PET-MAD or PET-OMat) where that lies near the starting structure, and from the starting structure too where the guess goes far. A few collinear magnetic orders are tried wherever a moment survives, and the relaxation keeps the starting symmetry unless such an order lowers it. All this is at 0 K, for perfectly ordered crystals, without zero-point energy, spin–orbit coupling, a Hubbard U or long-range dispersion forces. VASP gives the energies, forces and stresses, and our own optimiser moves the atoms and the cell, with the stress corrected for the finite cutoff."}, "values": {"volume_Å3_per_atom": 23.82, "density_g_per_cm3": 6.18, "formation_energy_eV_per_atom": -0.624, "band_gap_eV": 0.26, "least_direct_gap_eV": 0.41, "magnetic_order": "ferromagnetic", "net_spin_moment_μB_per_formula_unit": 6.0, "largest_atomic_spin_moment_μB": 3.0}, "structure": {"origin_choice": 2, "cell": {"a": 11.008}, "sites": [["Hg", "8a", 0.125, 0.125, 0.125], ["Cr", "16d", 0.5, 0.5, 0.5], ["Se", "32e", 0.2658, 0.2658, 0.2658]], "relaxed_in": "LAK", "starting_structure": "a calculated one from the Materials Project", "before_relaxation": {"space_group": "Fd-3m", "origin_choice": 2, "cell": {"a": 10.838}, "sites": [["Hg", "8a", 0.125, 0.125, 0.125], ["Cr", "16d", 0.5, 0.5, 0.5], ["Se", "32e", 0.2655, 0.2655, 0.2655]]}}, "notes_on_the_results": {"notes": ["Relaxed HgCr₂Se₄: space group Fd-3m, 14 atoms in the primitive cell, 23.82 Å³ per atom, 6.18 g/cm³", "Neighbours: Hg has 4 Se at 2.68 Å [HgSe₄ tetrahedron]. Cr has 6 Se at 2.59 Å [CrSe₆ octahedron, angles 82 to 98°]. Se has 3 Cr at 2.59 Å and 1 Hg at 2.68 Å. The shortest Cr–Cr distance is 3.89 Å.", "Formation energy: −0.624 eV per atom, from fcc Hg (space group Fm-3m, not its usual form), antiferromagnetic bcc Cr (space group Im-3m) and trigonal Se (space group P3_121).", "Magnetism: ferromagnetic, with a net moment of 6.00 μB per formula unit (μ₀M = 0.419 T). The moments within atomic spheres, whose radii are about 0.4 of each atom's shortest bond and so grow with it, are Cr 3.00, Se −0.11 μB.", "This is the lowest state found from six collinear starts. On the structure relaxed from parallel spins, rougher runs with fewer k-points give the states these energies in meV per Cr, by the share of Cr–Cr pairs that are opposed: parallel, 0; 1/4 at 3.89 Å and half at 6.74 Å, +15.1; 1/3 at 3.89 Å and 2/3 at 6.74 Å, +15.7; 2/3 at 3.89 Å and 1/3 at 6.74 Å, +40. With the full k-points, and relaxed only where that promised a gain, the best other state lies 13.0 meV per Cr higher. The gap depends on that small lead: on the k-points of the final runs in LAK, the opposed order at +13.0 meV per Cr has a gap about 0.6 eV wider than this one's. The list leaves out further states, from +48 up.", "Band gap (LAK): 0.26 eV, from the top of the valence bands at Γ in the majority spin to the bottom of the conduction bands at Γ in the other. The least direct gap within one spin is 0.41 eV, at Γ."]}, "run_times": {"this_calculation": ["VASP, LAK single point, 9 runs: from 2.9 min (14 atoms, 3×3×3 k-mesh, light settings) to 20 min (28 atoms, 16 k-points, spin-polarised, light settings) on 4 vCPUs (AMD EPYC), summing to 78 min.", "VASP, LAK single point (28 atoms, 32 k-points, spin-polarised): 13 min on 16 vCPUs (AMD EPYC).", "The learned potential PET-OMat, finite-difference Hessian to precondition DFT's relaxation (14 atoms): 7 s on 4 vCPUs (AMD EPYC).", "VASP, LAK relaxation (14 atoms, 4×4×4 k-mesh, spin-polarised, 4 steps): 10 min on 16 vCPUs (AMD EPYC).", "VASP, LAK single point with band energies (14 atoms, 4×4×4 k-mesh, bands at 35 k-points, spin-polarised): 16 min on 16 vCPUs (Intel Xeon).", "Together these used 16 vCPU-hours."]}}